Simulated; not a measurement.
{"formula": "Sc5Sn2Sb2", "space_group": "Cmce", "property": "electric field gradients and quadrupole couplings", "method": {"name": "r²SCAN", "program": "dft", "known_error": "In our tests on 74 crystals, none a known magnet or with a U, 83 quadrupole couplings lay typically 10% from the measured ones, but small ones can be far off, and in four salts with nearly degenerate d orbitals Fe's Mössbauer splittings were mostly 1.6 to 3 times too large."}, "notes": ["The gradients are for atoms at rest. Vzz is the tensor's principal value of largest size. A coupling is the size of eQVzz/h, for the isotope's tabulated quadrupole moment Q (Stone, IAEA, INDC(NDS)-0833, 2021). A site's number counts its element's sites in the structure's order.", "Spin–orbit coupling is left out, which can move the gradients at and beside Sn and Sb. In our tests it moved some heavy elements' by next to nothing, and Bi's in Bi₂Se₃ by over half.", "The gradients are those of the magnetic state, whose order, uneven filling of the orbitals or slight distortion can give a site a gradient or an asymmetry that the structure's symmetry forbids. Where it makes a site's atoms differ, the largest is given. An NQR line leaves out the hyperfine field of that order, which would split it."], "caution": "Some of these results are doubtful; see the notes after them.", "values": {"sites": {"Sc1": {"Vzz_1e21_V_per_m2": 1.85, "asymmetry": 0.13, "isotope": "45Sc", "quadrupole_coupling_size_MHz": 9.86, "highest_NQR_line_MHz": 2.11}, "Sc2": {"Vzz_1e21_V_per_m2": -1.36, "asymmetry": 0.4, "isotope": "45Sc", "quadrupole_coupling_size_MHz": 7.24, "highest_NQR_line_MHz": 1.52}, "Sn": {"Vzz_1e21_V_per_m2": 10.2, "asymmetry": 0.03}, "Sb": {"Vzz_1e21_V_per_m2": -4.41, "asymmetry": 0.51, "Vzz_axis": "along a (towards a neighbouring Sc)", "isotope": "121Sb", "quadrupole_coupling_size_MHz": 57.9, "highest_NQR_line_MHz": 16.6}}}, "structure": {"cell": {"a": 14.51, "b": 7.705, "c": 7.713}, "sites": [["Sc", "4a", 0, 0, 0], ["Sc", "16g", 0.1352, 0.1632, 0.337], ["Sn", "8f", 0, 0.1394, 0.6384], ["Sb", "8d", 0.2029, 0, 0]], "relaxed_in": "r²SCAN", "starting_structure": "a guess, made by putting other elements into another crystal's structure, and relaxing or resizing it with learned potentials"}, "ground_state": {"method": "r²SCAN", "program": "dft", "energy_above_hull_meV_per_atom": 0, "magnetic_order": "ferromagnetic"}, "notes_on_the_results": {"notes": ["By Löwdin's projections, Sb's p orbital along the axis of Vzz holds 1.37 electrons, and the two across it 1.36 each on average. These counts move charge from anions to cations, so they compare only between sites with like neighbours, and to about 0.03 electron. In our tests an imbalance of under 0.2 electron followed the gradient poorly.", "At Sc1, Sc2 and Sn, a coarser mesh of k-points may change the gradient by up to a quarter, or by 0.04 × 10²¹ V/m² where it is small.", "The remaining notes are on the crystal's structure and ground state.", "DFT often gives a metal weak moments that the real one lacks, so this one's may not be real."]}, "run_times": {"this_property": ["r²SCAN single point with electric field gradients, 2 runs (18 atoms, spin-polarised): 38 s (200 k-points) and 2.0 min (560 k-points) on 16 vCPUs (AMD EPYC).", "r²SCAN single point (18 atoms, 200 k-points, spin-polarised): 70 s on 16 vCPUs (AMD EPYC).", "Together these used 61 vCPU-minutes."]}}